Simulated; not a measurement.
{"formula": "YMnGa4", "space_group": "Cmcm", "property": "orbital make-up of the electronic states", "method": {"name": "r²SCAN, with Löwdin's projections of the states", "program": "our DFT code", "known_error": "In our tests on 61 crystals, our DFT code and VASP agreed within 0.05 eV on a centre and 1 point on a share nine times in ten, but another choice of orbitals often changes a share by 10 to 60% of itself, and typically moves a centre by 0.1 eV, or by 0.3 for an early metal's d and 0.7 for a metal's p."}, "notes": ["Our DFT code projects the states on free atoms' orbitals, made orthogonal by Löwdin's method, and our own script averages over energy, so counts and shares are approximate.", "A shell's centre is the mean energy of the middle 80% of its filled states, over all its element's atoms, and its marks are the means around their 10% and 90% points. Its count includes its share of the bonds, so a formally empty shell has one too.", "Energies are from the Fermi level, and states are counted down to −12 eV, or −17 for Y 4d, Ga 4s and Ga 4p. A shell may have gaps between its marks, so its centre is a mean and needn't be a level. Weight in a distant band can pull a mark far out, and the centre too.", "Densities of states are of both spins, and are converged to about 5%, except beside narrow peaks and in dips. Those at the Fermi level are averaged over about 0.1 eV, so beside a steep edge they take in its tail.", "The rest of the states lies in shells that aren't named, such as most elements' outer s, or in no orbital, as between the atoms. Most metals' empty p shells aren't projected on, so their neighbours' counts and shares take in part of that weight.", "The d shell of Y is wide enough to take in part of the neighbours' states, so its weight in the filled states and at the Fermi level can be too high.", "The remaining notes are on the crystal's structure and ground state.", "r²SCAN can give a metal moments that are too large, or that the real one lacks, and can choose the wrong order."], "values": {"filled_shells": {"Y 4d": {"electrons_per_atom": 2.2, "centre_eV": -2.68, "lower_mark_eV": -6.9, "upper_mark_eV": -0.5}, "Mn 3d": {"electrons_per_atom": 5.7, "centre_eV": -2.85, "lower_mark_eV": -4.3, "upper_mark_eV": -0.9}, "Ga 4s": {"electrons_per_atom": 1.1, "centre_eV": -6.43, "lower_mark_eV": -9.9, "upper_mark_eV": -2.2}, "Ga 4p": {"electrons_per_atom": 2.1, "centre_eV": -3.49, "lower_mark_eV": -8.2, "upper_mark_eV": -0.8}}, "states_at_the_fermi_level_per_eV_per_atom": 0.42, "mean_states_per_eV_per_atom_in_ranges_from_the_fermi_level": {"−1.5 to 0 eV": 0.43, "−0.3 to 0 eV": 0.38, "0 to 0.3 eV": 0.37, "0 to 1.5 eV": 0.46}, "shares_at_the_fermi_level_percent": {"Ga 4p": 40, "Mn 3d": 26, "Y 4d": 20, "Ga 4s": 9, "the rest": 5}, "states_at_the_fermi_level_per_eV_per_atom_of_its_element": {"Y 4d": 0.51, "Mn 3d": 0.65, "Ga 4s": 0.059, "Ga 4p": 0.26}}, "structure": {"cell": {"a": 4.16, "b": 16.183, "c": 6.377}, "sites": [["Y", "4c", 0, 0.3911, 0.25], ["Mn", "4c", 0, 0.7279, 0.25], ["Ga", "4a", 0, 0, 0], ["Ga", "4c", 0, 0.574, 0.25], ["Ga", "8f", 0, 0.1727, 0.0487]], "relaxed_in": "r²SCAN", "starting_structure": "a calculated one from the Alexandria database"}, "ground_state": {"method": "r²SCAN", "program": "our DFT code", "energy_above_hull_meV_per_atom": 76, "magnetic_order": "antiferromagnetic"}, "notes_on_the_results": {"notes": ["Within 1.5 eV of the Fermi level the density of states, per eV and atom and averaged over about 0.1 eV, is highest (0.68) at +1.25 eV. Within 1.5 eV of the Fermi level it is lowest (0.29) at +0.30 eV."]}, "run_times": {"this_property": ["Our DFT code, r²SCAN single point with density of states (24 atoms, 162 k-points, 704-point k-mesh for the density of states, spin-polarised): 2.0 min on 16 vCPUs (AMD EPYC)."]}}